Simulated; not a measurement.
{"series": "A free film of a compound in the phase rutile (P4₂/mnm) with (101) faces, 6 layers of cations thick, in a 2×1 cell, at its crystal's own lattice, with 2 × (HF taken up) on each face of the cell", "what_changes": "the compound", "about": "These values are gathered from the members' own records, and the series may have further members that aren't given here. A pair of members is compared in the methods that have both. The methods disagree on it if two put it in opposite orders, each by more than any stated margin, and it's otherwise too close to tell if one is within that margin. Signs are counted likewise. A percentage is null where the mean size is within the margin. Agreement between methods doesn't show that they're right.", "quantities": [{"quantity": "the mean surface energy of its two faces, against free HF at 0 K, in J/m²", "methods_and_checks": ["Single points, in VASP unless another code is named, on r²SCAN+rVV10 structures that the learned potential PET-MAD searched, at 0 K with static nuclei. One-shot HSE06 is HSE06's energy and levels on r²SCAN+rVV10's orbitals, without self-consistency. It hasn't been checked against measurements. A search with twice the effort, from another seed, found a lower form, by over 0.02 J/m², in 3 of 34 films with an ending or moved ions that keep their phase. The largest gain was 0.09 J/m², or 8% of their mean surface energy. The records give the forms so found, but a film with no such start may have missed as much."], "members": [{"member": "TiO2", "r²SCAN+rVV10": 0.161, "r²SCAN": 0.004, "PBEsol": -0.033, "LDA": -0.015, "one-shot HSE06": -0.022}, {"member": "GeO2", "r²SCAN+rVV10": 0.586, "r²SCAN": 0.415, "PBEsol": 0.355, "LDA": 0.371, "one-shot HSE06": 0.43}], "agreement": {"margin": 0.02, "all methods": {"on_each_member's_sign": {"agree": 1, "disagree": 1}, "on_each_pair's_order": {"agree": 1, "disagree": 0}}, "r²SCAN against r²SCAN+rVV10": {"on_each_member's_sign": {"agree": 1, "disagree": 0, "too_close_to_tell": 1}, "on_each_pair's_order": {"agree": 1, "disagree": 0}, "mean_difference": -0.164, "mean_absolute_difference_as_percent_of_the_mean_size": 43.9, "mean_absolute_difference_in_changes_between_members_as_percent_of_their_mean_size": 3.3}, "PBEsol against r²SCAN+rVV10": {"on_each_member's_sign": {"agree": 1, "disagree": 1}, "on_each_pair's_order": {"agree": 1, "disagree": 0}, "mean_difference": -0.212, "mean_absolute_difference_as_percent_of_the_mean_size": 56.9, "mean_absolute_difference_in_changes_between_members_as_percent_of_their_mean_size": 8.7}, "LDA against r²SCAN+rVV10": {"on_each_member's_sign": {"agree": 1, "disagree": 0, "too_close_to_tell": 1}, "on_each_pair's_order": {"agree": 1, "disagree": 0}, "mean_difference": -0.195, "mean_absolute_difference_as_percent_of_the_mean_size": 52.3, "mean_absolute_difference_in_changes_between_members_as_percent_of_their_mean_size": 9.2}, "one-shot HSE06 against r²SCAN+rVV10": {"on_each_member's_sign": {"agree": 1, "disagree": 1}, "on_each_pair's_order": {"agree": 1, "disagree": 0}, "mean_difference": -0.169, "mean_absolute_difference_as_percent_of_the_mean_size": 45.4, "mean_absolute_difference_in_changes_between_members_as_percent_of_their_mean_size": 6.4}}}, {"quantity": "the film's energy over the compound's usual crystal, against free HF at 0 K, in meV per cation", "methods_and_checks": ["Single points, in VASP unless another code is named, on r²SCAN+rVV10 structures that the learned potential PET-MAD searched, at 0 K with static nuclei. One-shot HSE06 is HSE06's energy and levels on r²SCAN+rVV10's orbitals, without self-consistency. It hasn't been checked against measurements. A search with twice the effort, from another seed, found a lower form, by over 0.02 J/m², in 3 of 34 films with an ending or moved ions that keep their phase. The largest gain was 0.09 J/m², or 8% of their mean surface energy. The records give the forms so found, but a film with no such start may have missed as much."], "members": [{"member": "TiO2", "r²SCAN+rVV10": 41.8, "r²SCAN": 1.1, "PBEsol": -8.6, "LDA": -4.0, "one-shot HSE06": -5.7}, {"member": "GeO2", "r²SCAN+rVV10": 141.2, "r²SCAN": 99.9, "PBEsol": 85.4, "LDA": 89.3, "one-shot HSE06": 103.7}], "agreement": {"margin": 3.0, "all methods": {"on_each_member's_sign": {"agree": 1, "disagree": 1}, "on_each_pair's_order": {"agree": 1, "disagree": 0}}, "r²SCAN against r²SCAN+rVV10": {"on_each_member's_sign": {"agree": 1, "disagree": 0, "too_close_to_tell": 1}, "on_each_pair's_order": {"agree": 1, "disagree": 0}, "mean_difference": -41.0, "mean_absolute_difference_as_percent_of_the_mean_size": 44.8, "mean_absolute_difference_in_changes_between_members_as_percent_of_their_mean_size": 0.6}, "PBEsol against r²SCAN+rVV10": {"on_each_member's_sign": {"agree": 1, "disagree": 1}, "on_each_pair's_order": {"agree": 1, "disagree": 0}, "mean_difference": -53.1, "mean_absolute_difference_as_percent_of_the_mean_size": 58.0, "mean_absolute_difference_in_changes_between_members_as_percent_of_their_mean_size": 5.4}, "LDA against r²SCAN+rVV10": {"on_each_member's_sign": {"agree": 1, "disagree": 1}, "on_each_pair's_order": {"agree": 1, "disagree": 0}, "mean_difference": -48.8, "mean_absolute_difference_as_percent_of_the_mean_size": 53.4, "mean_absolute_difference_in_changes_between_members_as_percent_of_their_mean_size": 6.1}, "one-shot HSE06 against r²SCAN+rVV10": {"on_each_member's_sign": {"agree": 1, "disagree": 1}, "on_each_pair's_order": {"agree": 1, "disagree": 0}, "mean_difference": -42.5, "mean_absolute_difference_as_percent_of_the_mean_size": 46.4, "mean_absolute_difference_in_changes_between_members_as_percent_of_their_mean_size": 10.1}}}, {"quantity": "the film's gap, in eV", "methods_and_checks": ["Single points, in VASP unless another code is named, on r²SCAN+rVV10 structures that the learned potential PET-MAD searched, at 0 K with static nuclei. One-shot HSE06 is HSE06's energy and levels on r²SCAN+rVV10's orbitals, without self-consistency. The crystals' ionisation energies in HSE06, one-shot or self-consistent, against 9 from photoemission on oxides and GaN: 7% off on average (our mark is 10%), and 3 are too large in size; the changes between them are 71% off (mark 50%), and 24 of 27 go the right way. This missed our marks. A search with twice the effort, from another seed, found a lower form, by over 0.02 J/m², in 3 of 34 films with an ending or moved ions that keep their phase. The largest gain was 0.09 J/m², or 8% of their mean surface energy. The records give the forms so found, but a film with no such start may have missed as much. With hydrogen on the faces, the levels depend on which of several nearly tied arrangements is lowest. In 33 of our first 94 watered films with several forms, those within 0.1 eV of each other differed by over 0.5 eV in the vacuum's step, and by up to 1.9 eV, or 30% of an ionisation energy. One-shot gaps are wider than self-consistent ones by 10% in TiO2, 32% in CeO2, and within 5% of them in our other compounds that had both."], "members": [{"member": "TiO2", "r²SCAN+rVV10": 2.46, "one-shot HSE06": 4.06}, {"member": "GeO2", "r²SCAN+rVV10": 2.4, "one-shot HSE06": 3.62}], "agreement": {"margin": 0.05, "one-shot HSE06 against r²SCAN+rVV10": {"on_each_member's_sign": {"agree": 2, "disagree": 0}, "on_each_pair's_order": {"agree": 1, "disagree": 0}, "mean_difference": 1.41, "mean_absolute_difference_as_percent_of_the_mean_size": 58.0, "mean_absolute_difference_in_changes_between_members_as_percent_of_their_mean_size": 633.3}}}, {"quantity": "the crystal's ionisation energy through the film's faces, as their mean, in eV", "methods_and_checks": ["Single points, in VASP unless another code is named, on r²SCAN+rVV10 structures that the learned potential PET-MAD searched, at 0 K with static nuclei. One-shot HSE06 is HSE06's energy and levels on r²SCAN+rVV10's orbitals, without self-consistency. The crystals' ionisation energies in HSE06, one-shot or self-consistent, against 9 from photoemission on oxides and GaN: 7% off on average (our mark is 10%), and 3 are too large in size; the changes between them are 71% off (mark 50%), and 24 of 27 go the right way. This missed our marks. A search with twice the effort, from another seed, found a lower form, by over 0.02 J/m², in 3 of 34 films with an ending or moved ions that keep their phase. The largest gain was 0.09 J/m², or 8% of their mean surface energy. The records give the forms so found, but a film with no such start may have missed as much. With hydrogen on the faces, the levels depend on which of several nearly tied arrangements is lowest. In 33 of our first 94 watered films with several forms, those within 0.1 eV of each other differed by over 0.5 eV in the vacuum's step, and by up to 1.9 eV, or 30% of an ionisation energy. One-shot gaps are wider than self-consistent ones by 10% in TiO2, 32% in CeO2, and within 5% of them in our other compounds that had both."], "members": [{"member": "TiO2", "r²SCAN+rVV10": 7.71, "one-shot HSE06": 8.39}, {"member": "GeO2", "r²SCAN+rVV10": 8.14, "one-shot HSE06": 9.04}], "agreement": {"margin": 0.05, "one-shot HSE06 against r²SCAN+rVV10": {"on_each_member's_sign": {"agree": 2, "disagree": 0}, "on_each_pair's_order": {"agree": 1, "disagree": 0}, "mean_difference": 0.79, "mean_absolute_difference_as_percent_of_the_mean_size": 10.0, "mean_absolute_difference_in_changes_between_members_as_percent_of_their_mean_size": 51.2}}}, {"quantity": "the energy of the change from the bare film, against free HF at 0 K, in eV for each (HF taken up)", "methods_and_checks": ["Single points, in VASP unless another code is named, on r²SCAN+rVV10 structures that the learned potential PET-MAD searched, at 0 K with static nuclei. One-shot HSE06 is HSE06's energy and levels on r²SCAN+rVV10's orbitals, without self-consistency. It hasn't been checked against measurements. A search with twice the effort, from another seed, found a lower form, by over 0.02 J/m², in 3 of 34 films with an ending or moved ions that keep their phase. The largest gain was 0.09 J/m², or 8% of their mean surface energy. The records give the forms so found, but a film with no such start may have missed as much."], "members": [{"member": "TiO2", "r²SCAN+rVV10": -2.03, "r²SCAN": -1.925, "PBEsol": -1.812, "LDA": -2.151, "one-shot HSE06": -1.756}, {"member": "GeO2", "r²SCAN+rVV10": -2.137, "r²SCAN": -1.99, "PBEsol": -1.811, "LDA": -2.274, "one-shot HSE06": -1.694}], "agreement": {"margin": 0.03, "all methods": {"on_each_member's_sign": {"agree": 2, "disagree": 0}, "on_each_pair's_order": {"agree": 0, "disagree": 1}}, "r²SCAN against r²SCAN+rVV10": {"on_each_member's_sign": {"agree": 2, "disagree": 0}, "on_each_pair's_order": {"agree": 1, "disagree": 0}, "mean_difference": 0.126, "mean_absolute_difference_as_percent_of_the_mean_size": 6.0, "mean_absolute_difference_in_changes_between_members_as_percent_of_their_mean_size": 39.3}, "PBEsol against r²SCAN+rVV10": {"on_each_member's_sign": {"agree": 2, "disagree": 0}, "on_each_pair's_order": {"agree": 0, "disagree": 0, "too_close_to_tell": 1}, "mean_difference": 0.272, "mean_absolute_difference_as_percent_of_the_mean_size": 13.1, "mean_absolute_difference_in_changes_between_members_as_percent_of_their_mean_size": 100.9}, "LDA against r²SCAN+rVV10": {"on_each_member's_sign": {"agree": 2, "disagree": 0}, "on_each_pair's_order": {"agree": 1, "disagree": 0}, "mean_difference": -0.129, "mean_absolute_difference_as_percent_of_the_mean_size": 6.2, "mean_absolute_difference_in_changes_between_members_as_percent_of_their_mean_size": 15.0}, "one-shot HSE06 against r²SCAN+rVV10": {"on_each_member's_sign": {"agree": 2, "disagree": 0}, "on_each_pair's_order": {"agree": 0, "disagree": 1}, "mean_difference": 0.358, "mean_absolute_difference_as_percent_of_the_mean_size": 17.2, "mean_absolute_difference_in_changes_between_members_as_percent_of_their_mean_size": 157.9}}}, {"quantity": "the mean surface stress, in N/m", "methods_and_checks": ["Single points, in VASP unless another code is named, on r²SCAN+rVV10 structures that the learned potential PET-MAD searched, at 0 K with static nuclei. One-shot HSE06 is HSE06's energy and levels on r²SCAN+rVV10's orbitals, without self-consistency. It hasn't been checked against measurements. A search with twice the effort, from another seed, found a lower form, by over 0.02 J/m², in 3 of 34 films with an ending or moved ions that keep their phase. The largest gain was 0.09 J/m², or 8% of their mean surface energy. The records give the forms so found, but a film with no such start may have missed as much."], "members": [{"member": "TiO2", "r²SCAN+rVV10": -0.17}, {"member": "GeO2", "r²SCAN+rVV10": 1.86}]}]}